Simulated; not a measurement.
{"formula": "Tl3Se2S", "space_group": "Immm", "property": "plasma frequency and Fermi velocity", "method": {"name": "r²SCAN+rVV10", "program": "The DFT code and BoltzTraP2 26.3.1", "known_error": "In our tests on 28 metals, its plasma frequencies missed the measured ones by 13% in the median and were mostly too high, most of all in the magnets Fe and FeSn, at 1.7 and 2.6 times the measured."}, "notes": ["BoltzTraP2 interpolated the bands from 560 irreducible k-points. The sums over the Fermi surface are at 300 K, without spin–orbit coupling. The plasma frequency is Drude's, unscreened. All electrons are taken to have one mean free path λ, which isn't calculated. Correlations that make electrons heavier are left out."], "values": {"plasma_frequency_eV": 5.19, "rms_fermi_velocity_1e5_m_per_s": 8.34, "resistivity_times_mean_free_path_1e-16_ohm_m2": 16.1, "lowest_plasma_frequency_eV": 3.83, "highest_plasma_frequency_eV": 5.79, "resistivity_times_mean_free_path_along_best_axis_1e-16_ohm_m2": 13.1, "resistivity_times_mean_free_path_along_worst_axis_1e-16_ohm_m2": 27.5}, "structure": {"cell": {"a": 4.102, "b": 6.126, "c": 12.341}, "sites": [["Tl", "2a", 0, 0, 0], ["Tl", "4i", 0, 0, 0.3402], ["Se", "4j", 0.5, 0, 0.1643], ["S", "2d", 0.5, 0, 0.5]], "relaxed_in": "r²SCAN+rVV10", "starting_structure": "a calculated one from the Alexandria database"}, "ground_state": {"method": "r²SCAN+rVV10", "program": "dft", "energy_above_hull_meV_per_atom": 30, "magnetic_order": "none"}, "notes_on_the_results": {"notes": ["The plasma frequency is 5.79 eV along c, 5.70 along a and 3.83 along b, with a root mean square of 5.19. On their own k-mesh, these sums have 0.38 states per eV and atom at the Fermi level.", "The resistivity times λ is 13.1 × 10⁻¹⁶ Ω m² along c, 13.5 along a and 27.5 along b, with a harmonic mean of 16.1.", "The remaining notes are on the crystal's structure and ground state.", "The crystal's relaxation began in space group C2/c with 12 atoms in the primitive cell, and ended within 0.03 Å of the higher symmetry of space group Immm."]}, "run_times": {"this_property": ["r²SCAN+rVV10 single point with band energies (6 atoms, 320 k-points, bands at 93 k-points): 21 s on 4 vCPUs (Intel Xeon).", "r²SCAN+rVV10 single point with band energies, 4 runs (6 atoms, 320 k-points): from 9 s (bands at 249 k-points) to 24 s (bands at 560 k-points) on 16 vCPUs (Intel Xeon), summing to 55 s.", "BoltzTraP2, band interpolation and Boltzmann transport, 3 runs (6 atoms, 3 bands): from 8 s (560 irreducible k-points) to 9 s (249 irreducible k-points) on 4 vCPUs (AMD EPYC), summing to 26 s.", "Together these used 18 vCPU-minutes."]}}